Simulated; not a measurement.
{"formula": "Ba2Ca4N", "space_group": "I4/mmm", "property": "Bader charges", "method": {"name": "r²SCAN, with Bader's analysis of the density", "program": "our DFT code", "known_error": "In our tests on over 100 crystals, our DFT code's and VASP's mean charges of an element differed by 0.01 e in the median, and by about 0.3 e at most, in perchlorates, where our DFT code's match a calculation with all the electrons."}, "notes": ["Sites are numbered by element in the order of the structure's list, and are given only where an element's atoms differ by 0.05 e or more.", "A Bader charge is not an oxidation state: in a salt it's usually smaller, and in an alloy it also counts how the atoms share the space.", "Our own script averages the atoms' charges, and gives any maximum of the density on a bond between two like atoms of a non-metal or metalloid to those atoms."], "caution": "Some of these results are doubtful; see the notes after them.", "structure": {"cell": {"a": 4.992, "c": 23.464}, "sites": [["Ba", "4e", 0, 0, 0.3136], ["Ca", "4c", 0, 0.5, 0], ["Ca", "4e", 0, 0, 0.1006], ["N", "2a", 0, 0, 0]], "relaxed_in": "r²SCAN", "starting_structure": "a calculated one from the Alexandria database"}, "values": {"mean_charges_e": null}, "ground_state": {"method": "r²SCAN", "program": "our DFT code", "energy_above_hull_meV_per_atom": 62, "magnetic_order": "antiferromagnetic"}, "notes_on_the_results": {"notes": ["A run for this analysis departs from the ground state's: the energy differs by over 25 meV per atom. So one of the two isn't converged, or they are in different states. For that reason its figures, which follow, don't count as the crystal's values.", "Bader charges, in e, as each element's mean: Ba +0.60, Ca +0.32 and N −2.23.", "The density has maxima away from the nuclei, whose 0.25 electrons per formula unit belong to no atom.", "Where an element's atoms differ, their charges by site are: Ca1 +0.76 and Ca2 −0.12.", "The atoms' regions have mean volumes, in Å³, of: Ba 51.1, Ca 40.0 and N 24.5.", "The remaining notes are on the crystal's structure and ground state.", "Only some starts reach its moments, and DFT often gives such a metal moments that the real one lacks, so this one's may not be real."]}, "run_times": {"this_property": ["Our DFT code, r²SCAN single point with Bader charges (14 atoms, 196 k-points, spin-polarised): 82 s on 16 vCPUs (AMD EPYC)."]}}